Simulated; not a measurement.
{"material": "Fm-3m Ir(100) on Fm-3m CoSi₂(111)", "family": "joints between two conductors", "design": {"substrate": "CoSi2", "film": "Ir", "fit": 1}, "method": "One abrupt interface between two stoichiometric slabs in vacuum, at 0 K, with the film strained to the substrate. Indices are on the axes of each space group's standard setting. Each crystal was relaxed beforehand in r²SCAN+rVV10 in VASP. The learned potential PET-MAD ranked its faces and endings, and with D3 chose the arrangement, and but for magnetic metals and some other magnets set the film's thinning and inner displacements and each slab's far face, which DFT holds as they are. r²SCAN+rVV10 in our DFT code (PAW, 480 eV, dipole correction) relaxed up to 6 Å on each side of the interface, and the same atoms of each slab alone, for up to three pairs of endings. The values are those of the pair with the highest work of separation less the cost of its two cuts, which is the potential's less what the bare slabs gain in DFT.", "check_against_measurements": {"summary": "The works were compared with published values for 30 pairs. The 6 pairs of solid elements, whose values rest on estimated surface energies, were 0.27 J/m² off (root mean square), but the 24 of a metal on a carbide, nitride or boride, mostly measured as liquid drops and then raised by 28% (the median by which the solid metals' calculated surface energies exceed their liquids' measured surface tensions), were 1.3 J/m² too high on average, and their differences hardly beat predicting none (1.15 against 1.26 J/m²). The work functions of 41 faces, nearly all of elements, were 0.31 eV off, and 0.11 eV too low on average. Works between other compounds, and the distance, are unchecked. About a fifth of the library was added after this comparison: most of its magnets, ordered alloys and semimetals, every crystal of over 24 atoms, and those with Pr, Nd or a noble gas.", "properties": {"work of separation": {"bar": "missed, with an error in a change of 1.18 J/m², against a bar of 0.45 and 1.44 for predicting no change", "least_change_taken_as_resolved": "1.45 J/m²"}, "contact potential": {"bar": "missed, with an error in a change of 0.41 eV, against a bar of 0.30 and 0.82 for predicting no change", "least_change_taken_as_resolved": "0.45 eV"}}}, "warnings": ["Nothing tests how far the two crystals would react in time, or whether this interface could be grown. Other faces, endings or oxygen contents can give very different values."], "substrate": {"formula": "CoSi2", "space_group": "Fm-3m", "lattice_lengths_A": [5.308, 5.308, 5.308], "face": "(111)", "cells_in_the_ending": 1, "outer_planes_before_relaxing": "Si, Co at 0.8 Å, Si at 1.5 Å", "on_the_relaxed_bare_face": "each element's outermost atom lies at a depth of 0.0 Å for Si and 0.6 Å for Co", "bare_work_function_eV": 5.24}, "film": {"formula": "Ir", "space_group": "Fm-3m", "lattice_lengths_A": [3.833, 3.833, 3.833], "face": "(100)", "cells_in_the_ending": 1, "outer_planes_before_relaxing": "Ir, Ir at 1.9 Å", "note": "The lattice lengths are the unstrained crystal's, and the bare levels the strained film's.", "bare_work_function_eV": 5.73}, "fit": "5 cells of Ir(100) on 3 of CoSi₂(111), with [001] along [10-1], in 36.6 Å² and 71 atoms; the film is strained by +1.8% and −2.1% in the plane and +0.3% along its normal", "values": {"work_of_separation_J_per_m2": 4.89, "shortest_distance_across_A": 2.27, "contact_potential_eV": 0.49}, "standard_errors": {}, "definitions": {"work_of_separation_J_per_m2": "The energy to part the interface into two relaxed slabs, with the film still strained.", "shortest_distance_across_A": "The shortest distance between an atom of the substrate and one of the film.", "contact_potential_eV": "The film's work function less the substrate's, on the bare faces that join."}, "search": ["the learned potential PET-MAD, with D3's dispersion, relaxed 32 placings, and has a work of separation of 4.75 J/m² for this one", "CoSi₂ ends, before relaxing and in one cell of its face, in Si, Co at 0.8 Å, Si at 1.5 Å"], "other_endings": [], "bonding": "shortest distance across 2.27 Å (Ir–Si, the film's atom first); contacts within 1.17 times their covalent radii and 0.7 Å of both atoms' shortest: Ir–Si 30.1 per nm² at 2.27–2.93 Å, Ir–Co 16.4 per nm² at 2.62–2.94 Å", "structure": {"cell_A": [[3.753, 0.0, 0.0], [-1.877, 9.751, 0.0], [0.0, 0.0, 38.4]], "symbols": "Si Co Si Si Co Si Si Co Si Si Co Si Si Co Si Si Co Si Si Co Si Si Co Si Si Co Si Si Co Si Si Co Si Si Co Si Ir Ir Ir Ir Ir Ir Ir Ir Ir Ir Ir Ir Ir Ir Ir Ir Ir Ir Ir Ir Ir Ir Ir Ir Ir Ir Ir Ir Ir Ir Ir Ir Ir Ir Ir", "substrate_atoms": 36, "positions_from_the_learned_potential_A": [[-0.01, 2.17, 7.3], [1.87, 9.75, 7.92], [1.87, 1.08, 8.69], [3.75, 0.0, 10.22], [1.87, 1.08, 10.99], [-0.0, 2.17, 11.76], [1.88, 1.06, 13.27], [-0.0, 2.14, 14.0], [3.75, 0.01, 14.83], [-0.0, 2.14, 16.24], [-0.0, 0.03, 17.2], [1.87, 1.25, 17.98], [1.87, 5.42, 7.3], [1.87, 3.25, 7.92], [-0.0, 4.33, 8.69], [1.87, 3.25, 10.22], [-0.01, 4.33, 10.99], [1.87, 5.42, 11.76], [-0.0, 4.34, 13.29], [1.87, 5.44, 14.07], [1.87, 3.24, 14.73], [1.87, 5.41, 16.32], [1.87, 3.24, 16.96], [-0.0, 4.2, 17.69], [-0.01, 8.67, 7.3], [-0.0, 6.5, 7.92], [1.87, 7.58, 8.69], [-0.0, 6.5, 10.22], [1.87, 7.58, 10.99], [-0.0, 8.67, 11.76], [1.87, 7.59, 13.29], [-0.0, 8.66, 14.1], [-0.0, 6.5, 14.87], [-0.0, 8.73, 16.32], [-0.0, 6.49, 17.24], [1.87, 7.61, 17.65], [-0.0, 8.9, 31.1], [1.87, 8.9, 29.27], [-0.01, 8.9, 27.34], [1.87, 8.9, 25.41], [-0.0, 8.92, 23.46], [1.87, 8.91, 21.55], [-0.0, 8.76, 18.87], [1.88, 3.05, 31.1], [-0.0, 3.05, 29.27], [1.87, 3.05, 27.34], [-0.0, 3.05, 25.41], [1.87, 3.03, 23.48], [-0.01, 3.03, 21.52], [1.87, 3.04, 19.58], [-0.0, 1.1, 31.1], [1.87, 1.1, 29.27], [-0.01, 1.1, 27.34], [1.87, 1.1, 25.41], [-0.0, 1.11, 23.48], [1.87, 1.1, 21.56], [-0.0, 0.99, 19.65], [1.88, 6.95, 31.1], [-0.0, 6.95, 29.27], [1.87, 6.95, 27.34], [-0.0, 6.95, 25.41], [1.87, 6.96, 23.51], [-0.0, 6.98, 21.6], [1.87, 6.94, 19.82], [-0.0, 5.0, 31.1], [1.87, 5.0, 29.27], [-0.01, 5.0, 27.34], [1.87, 5.0, 25.41], [-0.0, 5.01, 23.5], [1.87, 4.98, 21.61], [-0.0, 5.03, 19.79]], "relaxed_positions_A": [[-0.01, 2.17, 7.3], [1.87, 9.75, 7.92], [1.87, 1.08, 8.69], [3.75, 0.0, 10.22], [1.87, 1.08, 10.99], [-0.0, 2.17, 11.76], [1.88, 1.09, 13.27], [0.0, 2.17, 14.01], [3.76, 0.04, 14.85], [0.01, 2.16, 16.25], [0.01, 0.06, 17.25], [1.88, 1.28, 18.03], [1.87, 5.42, 7.3], [1.87, 3.25, 7.92], [-0.0, 4.33, 8.69], [1.87, 3.25, 10.22], [-0.01, 4.33, 10.99], [1.87, 5.42, 11.76], [0.0, 4.38, 13.29], [1.88, 5.47, 14.08], [1.88, 3.27, 14.74], [1.89, 5.43, 16.33], [1.89, 3.25, 16.98], [0.01, 4.22, 17.72], [-0.01, 8.67, 7.3], [-0.0, 6.5, 7.92], [1.87, 7.58, 8.69], [-0.0, 6.5, 10.22], [1.87, 7.58, 10.99], [-0.0, 8.67, 11.76], [1.88, 7.62, 13.29], [0.0, 8.69, 14.11], [0.0, 6.53, 14.88], [0.01, 8.74, 16.34], [0.01, 6.51, 17.28], [1.88, 7.63, 17.7], [0.0, 8.91, 31.15], [1.88, 8.91, 29.32], [-0.0, 8.91, 27.39], [1.87, 8.92, 25.45], [-0.0, 8.94, 23.51], [1.88, 8.92, 21.61], [0.01, 8.77, 18.9], [1.88, 3.06, 31.15], [-0.0, 3.06, 29.32], [1.87, 3.06, 27.39], [-0.0, 3.06, 25.45], [1.87, 3.05, 23.52], [-0.0, 3.05, 21.57], [1.87, 3.06, 19.62], [0.0, 1.11, 31.15], [1.88, 1.11, 29.32], [-0.0, 1.11, 27.39], [1.87, 1.11, 25.45], [-0.0, 1.11, 23.53], [1.87, 1.12, 21.61], [0.0, 1.01, 19.69], [1.88, 6.96, 31.15], [-0.0, 6.96, 29.32], [1.87, 6.96, 27.39], [-0.0, 6.96, 25.45], [1.87, 6.97, 23.56], [-0.0, 6.99, 21.64], [1.88, 6.96, 19.87], [0.0, 5.01, 31.15], [1.88, 5.01, 29.32], [-0.0, 5.01, 27.39], [1.87, 5.01, 25.45], [-0.0, 5.02, 23.55], [1.87, 5.0, 21.66], [-0.0, 5.05, 19.83]], "largest_force_eV_per_A": 0.016}, "run_times": ["structure search with the learned potential PET-MAD and D3 (71 atoms): 90 s on 16 vCPUs (Intel Xeon).", "r²SCAN+rVV10 relaxation of a slab in our DFT code, 3 runs (35 to 71 atoms): 32 to 102 s each on 16 vCPUs (AMD EPYC).", "r²SCAN+rVV10 single point of a slab in our DFT code, 3 runs (35 to 71 atoms): 34 to 300 s each on 16 vCPUs (AMD EPYC, Intel Xeon)."]}